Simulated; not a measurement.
{"formula": "WCoP", "space_group": "Pnma", "property": "Bader charges", "method": {"name": "r²SCAN, with Bader's analysis of the density", "program": "our DFT code", "known_error": "In our tests on over 100 crystals, our DFT code's and VASP's mean charges of an element differed by 0.01 e in the median, and by about 0.3 e at most, in perchlorates, where our DFT code's match a calculation with all the electrons."}, "notes": ["A Bader charge is not an oxidation state: in a salt it's usually smaller, and in an alloy it also counts how the atoms share the space.", "Our own script averages the atoms' charges, and gives any maximum of the density on a bond between two like atoms of a non-metal or metalloid to those atoms.", "Electrons between the atoms, as in an electride, count as an atom's unless the density has a maximum there.", "The values leave out spin–orbit coupling.", "The remaining notes are on the crystal's structure and ground state.", "r²SCAN puts the magnetic metals Cr, Fe and Co too low in energy beside many of their compounds, so one that has been made can seem unstable, most of all where that element is among its competing phases."], "structure": {"cell": {"a": 5.751, "b": 3.732, "c": 6.679}, "sites": [["W", "4c", 0.0333, 0.25, 0.1682], ["Co", "4c", 0.1396, 0.25, 0.569], ["P", "4c", 0.2681, 0.25, 0.8786]], "relaxed_in": "r²SCAN", "starting_structure": "a calculated one from the Materials Project"}, "values": {"mean_charges_e": {"W": 0.9, "Co": -0.05, "P": -0.86}, "mean_basin_volumes_Å3": {"W": 13.3, "Co": 9.8, "P": 12.8}}, "ground_state": {"method": "r²SCAN", "program": "our DFT code", "energy_above_hull_meV_per_atom": 7, "magnetic_order": "none"}, "run_times": {"this_property": ["Our DFT code, r²SCAN single point with Bader charges (12 atoms, 600 k-points): 49 s on 4 vCPUs (AMD EPYC)."]}}